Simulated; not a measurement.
{"formula": "Y10In3Sn3", "space_group": "P-62m", "property": "Mössbauer parameters", "of": {"nucleus": "119Sn"}, "method": {"name": "r²SCAN", "program": "dft", "known_error": "In our tests its isomer shifts missed 27 measured ones by 0.12 mm/s on average, and its splittings were typically a quarter off, and too large for tin(II)."}, "notes": ["The parameters are for atoms at rest. Velocities are for the γ ray of 23.87 keV. The splitting has the sign of eQVzz, for the excited level's tabulated quadrupole moment Q of −132 mb (Stone, IAEA, INDC(NDS)-0833, 2021).", "The hyperfine field rests on the calculated magnetic order, leaves out its orbital and dipolar parts, and isn't given as a value. At Sb in Pd₂MnSb it was 15% too large (Phys. Rev. C 13, OSTI 7362589).", "The isomer shift is against CaSnO₃ or SnO₂, from the density at the nucleus by a straight line that is fitted to the measured shifts of 27 sites. How well it ranks similar crystals hasn't been tested.", "Spin–orbit coupling is left out, which can move the gradients at and beside In and Sn. In our tests it moved some heavy elements' by next to nothing, and Bi's in Bi₂Se₃ by over half.", "The gradients are those of the magnetic state, whose order, uneven filling of the orbitals or slight distortion can give a site a gradient or an asymmetry that the structure's symmetry forbids."], "caution": "The crystal's structure or ground state is in some doubt; see the notes after the results.", "values": {"sites": {"Sn": {"isomer_shift_mm_per_s": 1.79, "quadrupole_splitting_mm_per_s": -1.0, "Vzz_1e21_V_per_m2": 12.0, "asymmetry": 0.12, "Vzz_axis": "along c", "contact_hyperfine_field_T": null}}}, "structure": {"cell": {"a": 8.964, "c": 6.696}, "sites": [["Y", "3f", 0.2404, 0, 0], ["Y", "3g", 0.7603, 0, 0.5], ["Y", "4h", "1/3", "2/3", 0.2462], ["In", "3f", 0.6027, 0, 0], ["Sn", "3g", 0.397, 0, 0.5]], "relaxed_in": "r²SCAN", "starting_structure": "a calculated one from the Alexandria database"}, "ground_state": {"method": "r²SCAN", "program": "dft", "energy_above_hull_meV_per_atom": 0, "magnetic_order": "ferromagnetic"}, "notes_on_the_results": {"notes": ["At Sn the calculation gives a contact hyperfine field of +0.1 T, counted as positive along the crystal's net spin moment.", "By Löwdin's projections, Sn's valence shell holds 1.36 s and 3.34 p electrons, of which the p orbital along the axis of Vzz holds 1.03 electrons, and the two across it 1.16 each on average. These counts move charge from anions to cations, so they compare only between sites with like neighbours, and to about 0.03 electron. In our tests an imbalance of under 0.2 electron followed the gradient poorly. In a few test crystals an s electron was worth about +3.6 mm/s of shift, and a p electron −0.4.", "The remaining notes are on the crystal's structure and ground state.", "DFT often gives a metal weak moments that the real one lacks, so this one's may not be real."]}, "run_times": {"this_property": ["r²SCAN single point with electric field gradients, 2 runs (16 atoms, spin-polarised): 87 s (288 k-points) and 1.7 min (490 k-points) on 16 vCPUs (AMD EPYC).", "r²SCAN single point (16 atoms, 288 k-points, spin-polarised): 1.8 min on 16 vCPUs (AMD EPYC).", "Together these used 78 vCPU-minutes."]}}